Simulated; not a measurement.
{"material": "amorphous SiO₂/largely crystalline HfO₂ with an oxide layer of 50% Mg and 50% Th", "family": "dipole layers between amorphous silica and largely crystalline hafnia", "design": {"dopant": "Th", "codopant": "Mg", "share": 50}, "added_cations_1e14_per_cm2": {"Mg": 3.63, "Th": 3.63}, "method": "Learned potentials made this structure. NEP89 quenched the two films, and PET-MAD relaxed them, and then, with every mass set to 25 u, melted the middle of the stack at 5000 K, held it at 3200 K for 4.5 ps, cooled it to 1400 K in 9 ps and then to 100 K, and relaxed it. r²SCAN at 500 eV (PAW, Γ point, dipole correction) then relaxed it for up to 12 steps, towards 0.12 eV/Å. Atoms tagged 0 stayed where the potentials put them, and those tagged 2 moved as one body. The undoped stacks' and crystalline oxides' values were calculated beforehand in the DFT code, with the same PAW files. A threshold shift is the vacuum step of a blank, which is the same stack with a layer of HfO₂, less this stack's.", "check_against_measurements": "This method missed its check: for six elements, differences between mean shifts were 0.32 V off, where 0.25 was allowed and predicting no change gives 0.44. That supports a large change's direction, and not its size. The other quantities are unchecked. No measured shift was compared for Th.", "limits": "There is no silicon channel, gate metal or fixed charge, and the layer was put at the interface by hand. The potentials have no explicit long-range electrostatics. PET-MAD's energies favour large dipoles more than r²SCAN's do, so it probably exaggerates differences between layers. The slab's free faces can set its gap. The melt's height is fixed by an assumed volume for each oxide, which the added thickness mostly repeats.", "note": "This is one small glass. Its step scatters from glass to glass by 0.6 to 1.2 V, depending on the layer, so only the mean of many is a prediction. A state's shares are as the DFT code divides it among the atoms, and another division would give other shares.", "zero_of_the_shifts": "The blank only adds HfO₂ to HfO₂, which should shift nothing, yet its vacuum step lies 0.26 ± 0.05 V from that of the stack with no layer, for an unknown cause. So the zero of these shifts is unsure by about that much, and those from the blank were mostly more negative than the measured ones.", "threshold_shift_of_all_cells_V": {"mean": -0.279, "standard_error": 0.066, "cells": 128, "mean_from_the_stack_with_no_layer": -0.014}, "r2SCAN": {"vacuum_step_hafnia_less_silica_eV": -0.599, "slab_gap_eV": 4.093, "highest_filled_state_shares": {"O": 0.96, "Si": 0.0, "Hf": 0.03, "Th": 0.0, "Mg": 0.01}, "lowest_empty_state_shares": {"O": 0.42, "Si": 0.0, "Hf": 0.35, "Th": 0.22, "Mg": 0.01}, "threshold_shift_V": -0.696, "largest_force_left_eV_per_angstrom": 0.155, "dopants": {"Mg": {"effective_coordination_number": 4.38, "oxygen_bond_angstrom": 2.031, "share_of_its_oxygens_on_Si": 0.5, "share_of_its_oxygens_on_Hf": 0.5}, "Th": {"effective_coordination_number": 5.47, "oxygen_bond_angstrom": 2.337, "share_of_its_oxygens_on_Si": 0.45, "share_of_its_oxygens_on_Hf": 0.68}}, "Si_O_Si_bridges": 41, "oxygens_on_one_Si": 14, "O_O_bonds": 0}, "structure_from_the_learned_potentials": {"cell_angstrom": [10.5, 10.5, 29.0], "elements": "O O Si O O O O Si O O O Si O O O Si O Si Si O O O O O O O Si O Si Si O O O Si O O Si O Si O Si O O O O Si O O Si O Si O O O O Si O O Si O O Si Si O O Si Si O Si Si O O O O Hf O O O O O O O O O Hf Hf O Hf Hf O O Hf O Hf O O O Hf O Hf Hf O O O O O O Hf Hf O O O Hf Hf O O Hf O Hf O O Hf O O O Hf O O O O Hf Hf O Hf O O O Hf O O O O Hf Hf O Th O Mg O O O Th O Th O Mg Mg O Th Mg O O O O", "tags": "10001001100001100100101100100110101011111001100111110011100001001111001122121112221222121112211211212121222122111212121122221221111222112111212111111111111111111111", "positions_angstrom": [[6.348, 9.057, 10.033], [10.329, 9.98, 5.536], [3.38, 1.358, 6.239], [6.757, 5.049, 8.433], [0.748, 9.099, 10.011], [6.169, 8.656, 5.736], [4.841, 9.188, 7.918], [3.221, 0.531, 11.276], [7.442, 7.774, 13.91], [3.032, 5.545, 5.311], [8.821, 7.913, 5.612], [7.364, 7.682, 6.28], [7.902, 3.769, 6.464], [8.103, 7.223, 10.419], [1.655, 0.624, 11.618], [0.332, 0.782, 6.355], [10.494, 8.426, 7.645], [4.384, 2.064, 9.136], [10.331, 9.633, 8.734], [9.469, 2.91, 8.46], [9.08, 4.742, 10.364], [4.723, 3.605, 9.06], [4.855, 6.084, 10.086], [5.587, 0.949, 9.229], [10.488, 4.592, 6.756], [1.016, 7.548, 5.346], [10.124, 3.681, 9.743], [3.54, 8.05, 5.974], [9.413, 3.357, 6.9], [3.97, 6.56, 11.392], [8.659, 5.811, 12.672], [0.295, 0.471, 7.958], [3.633, 1.964, 10.597], [10.304, 8.426, 6.014], [3.695, 5.215, 12.366], [1.853, 0.997, 5.919], [1.168, 7.98, 11.161], [4.775, 7.566, 12.413], [4.004, 0.319, 14.236], [8.837, 1.953, 15.285], [0.729, 1.887, 12.155], [9.912, 2.078, 6.032], [6.963, 6.157, 5.976], [6.277, 4.078, 11.008], [0.898, 4.562, 9.227], [3.625, 4.202, 6.077], [1.872, 6.428, 7.477], [0.074, 6.773, 11.119], [7.705, 8.399, 9.374], [3.761, 9.883, 10.244], [5.706, 4.754, 9.655], [0.123, 2.633, 10.85], [3.558, 1.579, 7.846], [3.666, 2.724, 5.388], [4.195, 0.364, 12.578], [5.127, 9.88, 9.335], [5.105, 9.721, 14.672], [4.324, 0.111, 5.772], [2.386, 6.914, 5.993], [5.187, 4.408, 6.445], [7.48, 7.823, 7.879], [7.615, 6.179, 13.854], [4.714, 9.126, 6.317], [2.556, 3.998, 7.301], [1.192, 8.523, 12.689], [9.098, 6.153, 11.146], [8.469, 1.314, 13.824], [1.693, 2.741, 13.109], [6.7, 4.818, 6.822], [1.29, 4.928, 7.713], [6.224, 5.328, 13.648], [8.792, 9.614, 9.273], [6.432, 5.738, 23.624], [1.182, 8.492, 21.864], [4.925, 0.468, 19.386], [1.174, 5.764, 21.672], [9.938, 1.364, 13.036], [3.814, 4.497, 15.111], [10.23, 2.777, 17.3], [4.686, 8.494, 21.852], [4.685, 0.518, 21.667], [6.432, 0.488, 23.62], [6.396, 9.698, 20.035], [2.93, 5.739, 23.618], [9.935, 9.612, 22.161], [8.18, 1.775, 23.257], [2.764, 4.542, 20.026], [8.181, 7.024, 23.254], [4.38, 3.014, 16.412], [4.382, 2.432, 18.749], [2.517, 10.378, 14.667], [4.682, 1.776, 23.251], [4.681, 3.242, 21.862], [3.08, 6.162, 16.374], [6.526, 4.236, 20.071], [9.932, 8.176, 23.689], [2.388, 6.549, 14.522], [8.036, 2.229, 17.225], [6.43, 8.179, 23.676], [4.645, 4.226, 19.442], [4.682, 7.028, 23.246], [4.693, 4.952, 17.572], [6.43, 2.929, 23.685], [4.382, 9.752, 17.839], [1.178, 3.239, 21.861], [9.929, 5.734, 23.624], [8.188, 8.488, 21.864], [1.316, 8.529, 14.691], [9.927, 4.358, 22.154], [9.929, 2.927, 23.682], [9.973, 9.977, 19.989], [10.075, 4.362, 20.078], [8.137, 10.384, 19.215], [2.928, 4.36, 22.154], [1.131, 0.187, 17.821], [2.935, 8.178, 23.675], [6.623, 6.132, 16.894], [9.935, 0.486, 23.633], [8.266, 5.306, 19.517], [6.343, 2.814, 16.289], [2.929, 2.928, 23.681], [2.935, 9.611, 22.15], [8.188, 0.513, 21.676], [4.683, 5.764, 21.669], [2.023, 7.579, 19.284], [1.18, 1.775, 23.253], [2.936, 0.487, 23.618], [2.983, 10.27, 19.944], [2.626, 2.198, 16.706], [7.177, 8.057, 16.579], [1.136, 5.853, 19.518], [6.432, 4.36, 22.156], [8.178, 3.235, 21.861], [1.179, 7.026, 23.253], [0.767, 4.139, 15.088], [7.941, 10.28, 14.021], [8.179, 5.763, 21.672], [2.421, 9.232, 18.287], [8.924, 1.74, 19.171], [1.694, 5.36, 17.582], [1.177, 0.517, 21.672], [8.501, 10.329, 17.184], [6.438, 9.611, 22.151], [8.683, 9.047, 15.535], [9.843, 6.333, 18.571], [0.564, 1.492, 19.47], [4.944, 6.943, 15.918], [2.166, 4.572, 13.758], [8.037, 4.371, 17.679], [2.427, 8.119, 16.517], [8.015, 5.66, 15.364], [0.855, 1.718, 15.586], [4.412, 1.859, 14.613], [5.485, 3.334, 12.874], [6.636, 1.17, 18.443], [6.096, 8.938, 13.132], [4.498, 6.323, 13.961], [6.928, 6.568, 18.743], [10.075, 5.176, 16.482], [5.362, 8.874, 16.391], [10.495, 9.995, 15.195], [7.302, 2.175, 13.09], [10.13, 7.516, 15.414], [2.6, 7.249, 10.845]]}, "structure_after_r2SCAN": {"cell_angstrom": [10.5, 10.5, 29.0], "elements": "O O Si O O O O Si O O O Si O O O Si O Si Si O O O O O O O Si O Si Si O O O Si O O Si O Si O Si O O O O Si O O Si O Si O O O O Si O O Si O O Si Si O O Si Si O Si Si O O O O Hf O O O O O O O O O Hf Hf O Hf Hf O O Hf O Hf O O O Hf O Hf Hf O O O O O O Hf Hf O O O Hf Hf O O Hf O Hf O O Hf O O O Hf O O O O Hf Hf O Hf O O O Hf O O O O Hf Hf O Th O Mg O O O Th O Th O Mg Mg O Th Mg O O O O", "tags": "10001001100001100100101100100110101011111001100111110011100001001111001122121112221222121112211211212121222122111212121122221221111222112111212111111111111111111111", "positions_angstrom": [[6.343, 9.092, 10.025], [10.329, 9.98, 5.536], [3.38, 1.358, 6.239], [6.757, 5.049, 8.433], [0.772, 9.142, 9.968], [6.169, 8.656, 5.736], [4.841, 9.188, 7.918], [3.174, 0.608, 11.259], [7.571, 7.835, 13.592], [3.032, 5.545, 5.311], [8.821, 7.913, 5.612], [7.364, 7.682, 6.28], [7.902, 3.769, 6.464], [8.097, 7.265, 10.396], [1.598, 0.644, 11.581], [0.332, 0.782, 6.355], [10.494, 8.426, 7.645], [4.364, 2.079, 9.131], [10.331, 9.633, 8.734], [9.469, 2.91, 8.46], [9.076, 4.816, 10.209], [4.723, 3.605, 9.06], [4.856, 6.125, 9.96], [5.568, 0.97, 9.242], [10.488, 4.592, 6.756], [1.016, 7.548, 5.346], [10.124, 3.712, 9.711], [3.54, 8.05, 5.974], [9.413, 3.357, 6.9], [3.966, 6.615, 11.248], [8.7, 5.737, 12.538], [0.295, 0.471, 7.958], [3.521, 2.01, 10.516], [10.304, 8.426, 6.014], [3.672, 5.293, 12.231], [1.853, 0.997, 5.919], [1.206, 8.0, 11.069], [4.755, 7.648, 12.245], [4.069, 0.396, 14.202], [8.686, 1.999, 15.218], [0.728, 1.94, 12.116], [9.912, 2.078, 6.032], [6.963, 6.157, 5.976], [6.256, 4.136, 11.004], [0.928, 4.559, 9.224], [3.625, 4.202, 6.077], [1.872, 6.428, 7.477], [0.091, 6.815, 11.05], [7.694, 8.431, 9.36], [3.76, 9.923, 10.283], [5.698, 4.767, 9.64], [0.1, 2.69, 10.837], [3.558, 1.579, 7.846], [3.666, 2.724, 5.388], [4.16, 0.634, 12.557], [5.105, 9.901, 9.341], [5.122, 9.71, 14.473], [4.324, 0.111, 5.772], [2.386, 6.914, 5.993], [5.187, 4.408, 6.445], [7.48, 7.823, 7.879], [7.643, 6.236, 13.65], [4.714, 9.126, 6.317], [2.556, 3.998, 7.301], [1.307, 8.582, 12.564], [9.12, 6.186, 11.048], [8.401, 1.397, 13.72], [1.757, 2.755, 13.039], [6.7, 4.818, 6.822], [1.29, 4.928, 7.713], [6.194, 5.486, 13.513], [8.789, 9.636, 9.256], [6.453, 6.069, 23.369], [1.203, 8.823, 21.609], [4.933, 0.704, 19.074], [1.195, 6.095, 21.418], [9.92, 1.509, 13.024], [3.807, 4.559, 14.911], [10.206, 2.97, 17.11], [4.707, 8.825, 21.597], [4.705, 0.85, 21.412], [6.453, 0.819, 23.365], [6.411, 10.03, 19.762], [2.95, 6.07, 23.363], [9.956, 9.943, 21.906], [8.201, 2.106, 23.002], [2.777, 4.827, 19.799], [8.202, 7.355, 22.999], [4.343, 3.176, 16.337], [4.475, 2.702, 18.56], [2.56, 10.522, 14.62], [4.703, 2.108, 22.996], [4.702, 3.574, 21.607], [3.073, 6.331, 16.215], [6.572, 4.505, 19.841], [9.953, 8.508, 23.434], [2.33, 6.621, 14.387], [7.947, 2.655, 17.019], [6.451, 8.51, 23.421], [4.675, 4.53, 19.276], [4.703, 7.36, 22.991], [4.528, 5.169, 17.401], [6.451, 3.26, 23.43], [4.372, 9.971, 17.545], [1.199, 3.571, 21.606], [9.95, 6.066, 23.369], [8.209, 8.82, 21.609], [1.35, 8.667, 14.556], [9.948, 4.69, 21.899], [9.949, 3.258, 23.427], [9.977, 10.332, 19.736], [10.074, 4.623, 19.809], [8.164, 10.585, 18.879], [2.949, 4.691, 21.899], [1.137, 0.484, 17.593], [2.956, 8.509, 23.42], [6.554, 6.05, 16.594], [9.956, 0.817, 23.378], [8.266, 5.725, 19.287], [6.363, 3.654, 16.137], [2.95, 3.259, 23.426], [2.956, 9.942, 21.895], [8.208, 0.844, 21.421], [4.704, 6.095, 21.414], [2.075, 7.847, 19.041], [1.201, 2.106, 22.998], [2.957, 0.818, 23.363], [3.054, 10.508, 19.684], [2.525, 2.552, 16.584], [7.192, 7.98, 16.213], [1.136, 6.158, 19.299], [6.453, 4.691, 21.901], [8.199, 3.566, 21.606], [1.2, 7.357, 22.998], [0.628, 4.221, 14.841], [7.91, 10.356, 13.843], [8.2, 6.094, 21.417], [2.416, 9.508, 18.04], [8.784, 1.988, 18.864], [1.636, 5.566, 17.395], [1.198, 0.848, 21.417], [8.59, 10.061, 17.047], [6.459, 9.943, 21.896], [8.694, 9.053, 15.309], [9.836, 6.737, 18.438], [0.472, 1.887, 19.191], [4.909, 7.042, 15.69], [2.124, 4.659, 13.621], [8.193, 4.688, 17.52], [2.433, 8.28, 16.341], [8.083, 5.703, 15.122], [0.806, 1.846, 15.429], [4.604, 1.845, 14.752], [5.43, 3.447, 12.891], [6.604, 1.311, 17.832], [6.155, 8.973, 12.943], [4.449, 6.438, 13.8], [6.737, 6.686, 18.428], [10.117, 5.433, 16.253], [5.443, 8.926, 16.228], [10.5, 10.09, 14.976], [7.259, 2.278, 12.996], [10.183, 7.593, 15.217], [2.602, 7.27, 10.661]]}, "run_times": ["melt and quench of 2 cells with the learned potential PET-MAD, 64 runs (164 atoms): 2,047 to 6,307 s each on 4 vCPUs (AMD EPYC, Intel Xeon).", "r²SCAN relaxation, 128 runs (164 atoms): 174 to 1,179 s each on 16 vCPUs (AMD EPYC, Intel Xeon).", "HSE06 single point, 4 runs (164 atoms): 700 to 747 s each on 16 vCPUs (AMD EPYC)."]}